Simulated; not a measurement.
{"formula": "Cs3KHg2H8", "space_group": "P-3m1", "property": "effective masses", "method": {"name": "r²SCAN without spin–orbit coupling or phonons, as the bare bands' conductivity masses, averaged over each edge's carriers at 300 K", "program": "The DFT code and BoltzTraP2 26.3.1", "known_error": "In our tests against HSE06 with spin–orbit coupling, r²SCAN's mean masses were 8% off for the electrons of 12 semiconductors and 13% off for the holes of nine, which were mostly too light."}, "notes": ["A carrier's mass is the harmonic mean over directions.", "The distance to the next band is the least at one k-point, among the states within 0.1 eV of the edge.", "Spin–orbit coupling on its heavy atoms can change the masses markedly.", "The remaining notes are on the crystal's structure and ground state.", "The gap in r²SCAN is typically 20 to 30% too narrow, by our tests."], "values": {"electron_mass_mₑ": 0.45, "electron_masses_by_direction_mₑ": {"in the ab plane": 0.33, "along c": 1.6}, "electron_density_of_states_mass_mₑ": 0.59, "effective_density_of_conduction_states_at_300_K_per_cm3": 1.2e+19, "conduction_bottom_at": "Γ", "distance_to_the_next_conduction_band_eV": 0.82, "hole_mass_mₑ": 1.6, "hole_masses_by_direction_mₑ": {"in the ab plane": 5.2, "along c": 0.68}, "hole_density_of_states_mass_mₑ": 2.4, "effective_density_of_valence_states_at_300_K_per_cm3": 9.2e+19, "valence_top_at": "Γ", "distance_to_the_next_valence_band_eV": 0.12}, "structure": {"cell": {"a": 6.518, "c": 8.659}, "sites": [["Cs", "1a", 0, 0, 0], ["Cs", "2d", "1/3", "2/3", 0.3171], ["K", "1b", 0, 0, 0.5], ["Hg", "2d", "1/3", "2/3", 0.7693], ["H", "2d", "1/3", "2/3", 0.9703], ["H", "6i", 0.185, 0.815, 0.6859]], "relaxed_in": "r²SCAN", "starting_structure": "a calculated one from the Alexandria database"}, "ground_state": {"method": "r²SCAN", "program": "dft", "energy_above_hull_meV_per_atom": 20, "magnetic_order": "none"}, "run_times": {"this_property": ["r²SCAN single point with band energies (14 atoms, 36 k-points, bands at 31 k-points): 8 s on 4 vCPUs (AMD EPYC).", "r²SCAN single point with band energies, 4 runs (14 atoms, 36 k-points): from 8 s (bands at 153 k-points) to 43 s (bands at 320 k-points) on 16 vCPUs, summing to 72 s.", "BoltzTraP2, band interpolation and Boltzmann transport (14 atoms, 6 bands, 311 irreducible k-points): 5 s on 4 vCPUs (Intel Xeon).", "Together these used 20 vCPU-minutes."]}}